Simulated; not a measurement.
{"formula": "Sr2Ag5Zn12", "space_group": "R-3m", "property": "relaxed structure and formation energy", "method": {"name": "r²SCAN", "program": "dft", "known_error": "On alloys and other crystals with few anions or none in our tests, it missed measured formation enthalpies by 0.05 eV per atom and volumes by 1.5% on average. Its competing phases and elements may have used any of our builds. Put on one zero, their energies agreed within 0.13 meV per atom in nine of ten, but about one magnetic run in fifty ended in another state."}, "notes": ["A learned potential took the relaxation's first steps, and DFT finished it. No distortion of lower symmetry was looked for, except any that an order of spins or orbitals brings, so the crystal may be unstable against one.", "The hull is built from a list of measured and predicted phases of these elements, in the same method. Most of those were relaxed by a learned potential and then loosely by DFT, which in a few left the potential's cell as it was.", "In our tests the cohesive energies of 22 transition metals missed by 0.4 eV per atom on average, and a compound carries its elements' errors in proportion.", "The states at the Fermi level are averaged over about 0.1 eV.", "A label such as Ag1 counts that element's sites, in the structure's order.", "The formation energy is relative to fcc Sr (ferromagnetic in r²SCAN, unlike the real metal; the moments lower that metal by about 8 meV per Sr atom), fcc Ag and hcp Zn.", "Our list of phases has no other structure of this formula, so none was compared."], "values": {"formation_energy_eV_per_atom": -0.153, "energy_above_hull_meV_per_atom": 55, "cohesive_energy_eV_per_atom": 2.03, "band_gap_eV": 0.0, "states_at_fermi_level_per_eV_per_atom": 0.38, "unenhanced_sommerfeld_coefficient_mJ_per_K2_per_mol_of_atoms": 0.89, "density_g_per_cm3": 7.42, "volume_Å3_per_atom": 17.66, "magnetic_order": "none", "dimensions_of_bonding": 3, "is_polar": false, "nearest_neighbours_Å": {"Ag–Zn": 2.63, "Zn–Zn": 2.65, "Ag–Ag": 2.74, "Sr–Ag": 3.2}, "neighbours": {"Sr": "4 Ag (1 at 3.20 and 3 at 3.57 Å) and 15 Zn at 3.30 to 3.52 Å", "Ag1": "4 Ag (1 at 2.74 and 3 at 2.82 Å), 9 Zn (3 at 2.92 and 6 at 3.05 Å) and 1 Sr at 3.20 Å", "Ag2": "8 Zn (4 at 2.63 and 4 at 2.72 Å), 2 Ag at 2.82 Å and 2 Sr at 3.57 Å [icosahedron]", "Zn1": "4 Ag (2 at 2.63 and 2 at 3.05 Å), 6 Zn (2 at 2.72, 2 at 2.76 and 2 at 2.85 Å) and 2 Sr at 3.32 Å [distorted icosahedron]", "Zn2": "6 Zn (2 at 2.65, 2 at 2.76 and 2 at 2.85 Å), 3 Ag (2 at 2.72 and 1 at 2.92 Å) and 3 Sr (1 at 3.30, 1 at 3.47 and 1 at 3.52 Å) [distorted icosahedron]"}, "lowest_mixture_of_other_formulas": [{"formula": "Sr4Zn51", "space_group": "R-3", "share_of_atoms": 0.663, "formation_energy_eV_per_atom": -0.219, "structure_is_from": "the Materials Project"}, {"formula": "SrAg5", "space_group": "P6/mmm", "share_of_atoms": 0.276, "formation_energy_eV_per_atom": -0.181, "structure_is_from": "the Materials Project"}, {"formula": "Sr2Ag6Zn3", "space_group": "R-3c", "share_of_atoms": 0.06, "formation_energy_eV_per_atom": -0.226, "structure_is_by_analogy": true}], "energy_above_that_mixture_meV_per_atom": 55}, "structure": {"cell": {"a": 9.319, "c": 13.387}, "sites": [["Sr", "6c", 0, 0, 0.3417], ["Ag", "6c", 0, 0, 0.1024], ["Ag", "9d", 0.5, 0, 0.5], ["Zn", "18f", 0.2921, 0, 0], ["Zn", "18h", 0.1632, 0.8368, 0.4898]], "relaxed_in": "r²SCAN", "before_relaxation": {"source": "a calculated one from the Alexandria database", "space_group": "R-3m", "cell": {"a": 9.464, "c": 13.496}, "sites": [["Sr", "6c", 0, 0, 0.3429], ["Ag", "6c", 0, 0, 0.1037], ["Ag", "9d", 0.5, 0, 0.5], ["Zn", "18f", 0.2933, 0, 0], ["Zn", "18h", 0.1636, 0.8364, 0.4878]]}}, "notes_on_the_results": {"notes": ["No lower state came from starting with parallel spins."]}, "run_times": {"relaxation_and_ground_state": ["The learned potential PET-MAD, first guess at the structure, which DFT may not use (19 atoms): 10 s on 4 vCPUs (AMD EPYC).", "r²SCAN single point, 2 runs (19 atoms): 20 s (108 k-points, light settings) and 32 s (32 k-points, spin-polarised) on 4 vCPUs (Intel Xeon).", "r²SCAN single point, 3 runs (19 atoms): from 6 s (108 k-points, spin-polarised, light settings) to 14 s (7×7×7 k-mesh) on 16 vCPUs, summing to 29 s.", "r²SCAN relaxation (19 atoms, 112 k-points, 5 steps): 20 s on 16 vCPUs (Intel Xeon).", "r²SCAN single point with band energies (19 atoms, 175 k-points, bands at 92 k-points): 14 s on 16 vCPUs (AMD EPYC).", "Together these used 21 vCPU-minutes."]}}